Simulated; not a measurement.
{"formula": "Li5FeO4", "space_group": "Pbca", "property": "refractive index and optical absorption", "method": {"name": "r²SCAN+U by independent particles, moved to HSE06's gap, without excitons, local fields, phonons or spin–orbit coupling", "program": "dft", "known_error": "We have no test on magnets, and in our tests on 54 other crystals with direct gaps over 1.2 eV, it missed the refractive index measured below the gap by 3% on average."}, "notes": ["In a magnet one shift for all transitions is crude, and those within an ion's own shell, which colour many such crystals, are missing.", "The onsets share the error of HSE06's gap. In our tests on 44 magnetic insulators of 3d metals, HSE06 missed the measured gap, mostly an edge of absorption, by 0.7 eV on average, and was usually too wide.", "The remaining notes are on the crystal's structure and ground state.", "In our tests on oxides, the gap in r²SCAN with a U missed measured ones by 0.5 eV on average, and was about as often too wide as too narrow.", "r²SCAN+U can choose the wrong magnetic order, or give one to a crystal that really has none."], "structure": {"cell": {"a": 9.114, "b": 9.153, "c": 9.146}, "sites": [["Li", "8c", 0.1034, 0.1559, 0.1176], ["Li", "8c", 0.1079, 0.647, 0.872], ["Li", "8c", 0.1239, 0.1205, 0.8537], ["Li", "8c", 0.1424, 0.6075, 0.6104], ["Li", "8c", 0.1621, 0.1187, 0.3899], ["Fe", "8c", 0.1184, 0.6151, 0.146], ["O", "8c", 0.0009, 0.743, 0.0318], ["O", "8c", 0.0178, 0.0034, 0.2484], ["O", "8c", 0.242, 0.7463, 0.2477], ["O", "8c", 0.2466, 0.5335, 0.0047]], "relaxed_in": "r²SCAN+U (U = 2.5 eV on Fe)", "starting_structure": "a measured one from the Crystallography Open Database"}, "values": {"refractive_index_at_long_wavelengths": 1.74, "electronic_permittivity": 3.03, "refractive_index_at_589_nm": 1.77, "refractive_index_at_589_nm_by_polarisation": {"along a": 1.8, "along b": 1.76, "along c": 1.77}, "birefringence_at_long_wavelengths": 0.033, "birefringence_at_589_nm": 0.036, "abbe_number": 30, "onset_of_direct_absorption_at_1_per_μm_eV": 4.65, "onset_above_band_gap_eV": 0.11, "onset_of_direct_absorption_at_10_per_μm_eV": 5.34, "direct_absorption_at_589_nm_per_μm": 0, "efficiency_of_an_ideal_solar_cell_0.5_μm_thick_by_direct_absorption_percent": 0.0}, "ground_state": {"method": "r²SCAN+U", "program": "dft", "energy_above_hull_meV_per_atom": 0, "magnetic_order": "antiferromagnetic"}, "notes_on_the_results": {"notes": ["Every transition is moved up by 1.15 eV, which makes the least direct gap 4.54 eV, as in HSE06. That is also its band gap.", "The transition across r²SCAN+U's least direct gap, at Γ, is forbidden or nearly so: its Kane energy 2|p|²/m is under 0.01 eV. The first transition at that point whose mean Kane energy is 1 eV or more lies 1.37 eV higher.", "The polarisations' onsets lie close together: their spread, from where one reaches 1 per μm to where all do, is 0.03 eV.", "Up to 12 eV, the mean ε₂, smoothed by 0.1 eV, has peaks of 2.9 at 6.0 eV, 2.7 at 7.4 eV, 2.4 at 8.5 eV and 2.7 at 10.2 eV."]}, "run_times": {"this_property": ["HSE06 single point with band energies (80 atoms, 8 k-points, bands at 5 k-points, spin-polarised): 1.9 min on 32 vCPUs (AMD EPYC).", "r²SCAN+U single point with independent-particle optics (80 atoms, 54 k-points, 448 bands, k·p interpolation between the k-points, spin-polarised): 4.4 min on 16 vCPUs (AMD EPYC).", "r²SCAN+U single point with independent-particle optics (80 atoms, 54 k-points, 1 k-point for the optics, 151 empty bands, spin-polarised): 5.0 min on 16 vCPUs (AMD EPYC).", "Together these used 3.5 vCPU-hours."]}}